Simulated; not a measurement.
{"property": "cleavage", "host": "RuSi", "host_structure": "B2", "plane": "(1 0 0)", "series": ["The cleavage of B2 RuSi", "The cleavage of B2 crystals on (1 0 0)"], "definition": "The work of separation is the energy to part the crystal at a cut, per unit area, and so is the sum of the two new faces' energies. The rigid one moves the two sides apart with no atom relaxed, and the traction is its slope with the opening. The cut is the one with the lowest relaxed work that was found in the plane's own cell, and the lowest work also counts any wider cell that was searched. Griffith's toughness is the stress intensity at which a sharp mode-I crack on this plane releases the lowest work, by anisotropic elasticity in plane strain. It is given as a range over the directions of the crack's front. It leaves out lattice trapping and plastic flow, so a ductile metal's real toughness is far higher. The z axis is the plane's normal, so a slab's upper face is (1 0 0).", "method": "r²SCAN in VASP 6.6.1 (a patched build), on 12 atoms that are 17.5 Å thick, in a cell of 2.91 × 2.91 Å, with about 12.5 Å of vacuum once they're apart. The learned potential PET-MAD ranked 1 cut of the plane's own cell, and searched the lowest for other forms, in 58 relaxations from shakes and bursts of heat. It searched 2 doubled cells and the 2×2 one likewise, for reconstructions and stepped cuts, in 1338 more. r²SCAN then relaxed the starts that are listed, and every value and structure here is DFT's. No atom was added or removed, and a reconstruction of a longer period would be missed. Proposed forms in which a layer peels off were left out, since in a metastable crystal they begin another phase. So were clean faces on which the search's heat or hard shakes had put an atom on another element's site, or sunk one metal below another, which takes diffusion. The slab's middle, with 4 of its atoms, was held as in the crystal. The rest was relaxed on 98 k-points, and the energy is on 256 k-points, with Methfessel–Paxton smearing of 0.2 eV and, where its faces differ, a dipole correction. A relaxation had that only if the slab has a gap and its two vacuum levels differ by over 1 eV. The closed cell has the same points in the plane, and its cut was opened by lengthening its third vector, with fewer points along that as it opens, which can move the curve's tail by up to 3% of the work. All values are from plane waves to 600 eV and the PAW datasets Ru_sv_GW and Si. Stresses were corrected for the basis's Pulay stress. Moments, parallel on each face, were tried on any d elements among the atoms that lose bonds. A magnetic state is given if it's over 4 meV lower, so where moments are just setting in, a traction can be too high by a few per cent of the peak. PBEsol, RPBE and r²SCAN+rVV10 repeated the key energies, and the traction at r²SCAN's peak, as single points on its structures, strained to their own lattices, but for r²SCAN+rVV10, which is on r²SCAN's. The other functionals had the starting moments of r²SCAN's magnetic states, and tried no others. Bader's charges are from critic2. Neighbours are listed out to 3.08 Å, or to 1.22 times the nearest one's distance if that is more, and gaps are those on the k-mesh. There is no spin–orbit coupling, zero-point motion or temperature.", "known_errors": "The main method missed its check against published measurements, most of them taken from abstracts or at second hand: Griffith's toughness was off by 64% (1.3 MPa√m) at the median of 12 measured planes of metallic crystals, and too low in 9, as plastic flow adds to the real one, and the order was right in 60% of the pairs whose measurements differ by over 30%. The plane of lowest toughness was one that is seen to cleave most readily in 36 of 47 crystals. In a sample of planes, a finer k-mesh or a thicker slab moved the work by under 1%, but by 3% where a face reconstructs deeply. Single points in a second code, our DFT code, on the same structures gave most works within 2%, and all within about 4%. With dispersion a slab still attracts its images: twice the vacuum raised such functionals' works by up to 0.013 J/m², which is 3% of a layered crystal's. A harder search of the wider cells was then added wherever a wider form competes, except in metallic elements, but such a plane may have a still lower one. The traction is that of the cut of the lowest rigid work, and on the learned potential another cut's peak is over 10% lower in 4% of planes.", "doubts": ["Some of these results are doubtful; see the notes after them."], "rigid_work_of_separation_J_per_m2": {"r2SCAN": 6.67, "PBEsol": 7.02, "RPBE": 5.76, "r2SCAN+rVV10": 7.35}, "relaxed_work_of_separation_J_per_m2": {"r2SCAN": 6.12, "PBEsol": 6.49, "RPBE": 5.24, "r2SCAN+rVV10": 6.8}, "relaxed_work_of_separation_in_a_wider_cell_J_per_m2": {"r2SCAN": 3.72, "PBEsol": 4.38, "RPBE": 3.24, "r2SCAN+rVV10": 4.42}, "agreement_on_the_lowest_work": "The methods span 1.18 J/m², or 30% of their mean size.", "peak_traction_GPa": {"r2SCAN": 42.6, "PBEsol": 43.1, "RPBE": 37.5, "r2SCAN+rVV10": 44.1}, "agreement_on_the_traction": "The methods span 6.6 GPa, or 16% of their mean size.", "opening_at_the_peak_r2SCAN_ang": 0.49, "Griffith_toughness_r2SCAN_MPa_sqrt_m": [1.13, 1.15], "stiffness_along_the_normal_r2SCAN_GPa": 543, "cut": {"bonds_broken_in_the_cell": "4 Ru–Si of 2.52 Å, 1 Si–Si of 2.91 Å, 1 Ru–Ru of 2.91 Å", "outermost_atoms": "1 Ru on the upper face and 1 Si on the lower", "gap_between_its_atomic_planes_ang": 1.46, "bonds_broken_per_nm2": 70.7, "rigid_work_per_broken_bond_r2SCAN_eV": 0.59}, "perfect_crystal_r2SCAN": {"space_group": "Pm-3m (221)", "conventional_cell_to_which_the_indices_refer": {"a_ang": 2.913}, "atoms": [{"element": "Si", "neighbours_ang": "8 Ru at 2.523, 6 Si at 2.913", "bader_charge_e": 0.84}, {"element": "Ru", "neighbours_ang": "8 Si at 2.523, 6 Ru at 2.913", "bader_charge_e": -0.84}]}, "rigid_opening_r2SCAN": {"columns": ["opening_ang", "energy_J_per_m2", "traction_GPa", "largest_moment_muB"], "rows": ["0 | 0.0 | 0.09 | –", "0.15 | 0.223 | 27.4 | –", "0.3 | 0.737 | 38.8 | –", "0.45 | 1.35 | 42.3 | –", "0.49 | 1.525 | 42.6 | –", "0.6 | 1.989 | 41.7 | –", "0.8 | 2.785 | 37.7 | –", "1.05 | 3.645 | 31.1 | –", "1.4 | 4.583 | 22.8 | –", "1.9 | 5.461 | 12.8 | –", "2.6 | 6.085 | 6.38 | –", "3.6 | 6.499 | 2.5 | –", "apart | 6.672 | – | 0.13"]}, "starts_on_the_coarser_mesh_r2SCAN": [{"start": "the rigid cut", "work_J_per_m2": 6.12, "ended": "as the one given"}, {"start": "a shake of the best", "work_J_per_m2": 6.12}, {"start": "the potential's lowest", "cells": 2, "cut": "another, which is stepped", "work_J_per_m2": 3.72, "ended": "as the one given"}, {"start": "the potential's lowest", "cells": 2, "cut": "another, which is stepped", "work_J_per_m2": 4.4}], "relaxed_slab_r2SCAN": {"work_function_eV": {"upper_face": 4.23, "lower_face": 5.31}, "outermost_atoms_of_the_upper_face": [{"element": "Ru", "depth_ang": 0.0, "moved_outwards_ang": -0.14, "moved_sideways_ang": 0.0, "neighbours_ang": "4 Si at 2.384, 1 Ru at 2.814, 4 Ru at 2.913", "bader_charge_e": -0.83}, {"element": "Si", "depth_ang": 1.2, "moved_outwards_ang": 0.11, "moved_sideways_ang": 0.0, "neighbours_ang": "4 Ru at 2.384, 4 Ru at 2.616, 4 Si at 2.913, 1 Si at 2.976", "bader_charge_e": 1.09}], "outermost_atoms_of_the_lower_face": [{"element": "Si", "depth_ang": 0.0, "moved_outwards_ang": 0.02, "moved_sideways_ang": 0.0, "neighbours_ang": "4 Ru at 2.539, 5 Si at 2.913", "bader_charge_e": 0.43}, {"element": "Ru", "depth_ang": 1.49, "moved_outwards_ang": -0.01, "moved_sideways_ang": 0.0, "neighbours_ang": "4 Si at 2.505, 4 Si at 2.539, 5 Ru at 2.911", "bader_charge_e": -0.88}], "structure": {"cell_ang": [[2.913, 0.0, 0.0], [0.0, 2.913, 0.0], [0.0, 0.0, 28.5]], "atoms_ang": ["Si -1.457 -1.457 6.235", "Ru 0.000 0.000 7.720", "Si -1.457 -1.457 9.145", "Ru 0.000 0.000 10.624", "Si -1.457 -1.457 12.076", "Ru 0.000 0.000 13.533", "Si -1.457 -1.457 14.990", "Ru 0.000 0.000 16.446", "Si -1.457 -1.457 17.956", "Ru 0.000 0.000 19.319", "Si -1.457 -1.457 20.932", "Ru 0.000 0.000 22.132"]}}, "slab_in_the_wider_cell_r2SCAN": {"cell": "4.12 × 4.12 Å", "sort": "a stepped cut, which shares the atoms otherwise between the sides", "work_function_eV": 4.7, "outermost_atoms_of_either_face": [{"element": "Si", "depth_ang": 0.0, "neighbours_ang": "4 Ru at 2.376, 1 Si at 2.615", "bader_charge_e": 0.61}, {"element": "Ru", "depth_ang": 1.18, "neighbours_ang": "2 Si at 2.376, 2 Si at 2.394, 2 Si at 2.508, 1 Ru at 2.884, 4 Ru at 2.913", "bader_charge_e": -0.91}, {"element": "Si", "depth_ang": 2.4, "neighbours_ang": "4 Ru at 2.394, 4 Ru at 2.648, 4 Si at 2.921, 1 Si at 3.050", "bader_charge_e": 1.0}], "structure": {"cell_ang": [[2.913, -2.913, 0.0], [2.913, 2.913, 0.0], [0.0, 0.0, 30.0]], "atoms_ang": ["Si -1.457 -1.457 6.573", "Si 1.456 -1.457 8.976", "Ru 0.000 0.000 7.757", "Ru 2.913 0.000 7.757", "Si -1.457 -1.457 9.188", "Si 1.456 -1.457 12.027", "Ru 0.000 0.000 10.641", "Ru 2.913 0.000 10.641", "Si -1.457 -1.457 12.062", "Si 1.456 -1.457 14.989", "Ru 0.000 0.000 13.532", "Ru 2.913 0.000 13.532", "Si -1.457 -1.457 14.989", "Si 1.456 -1.457 17.916", "Ru 0.000 0.000 16.446", "Ru 2.913 0.000 16.446", "Si -1.457 -1.457 17.951", "Si 1.456 -1.457 20.790", "Ru 0.000 0.000 19.337", "Ru 2.913 0.000 19.337", "Si -1.457 -1.457 21.002", "Si 1.456 -1.457 23.405", "Ru 0.000 0.000 22.221", "Ru 2.913 0.000 22.221"]}}, "notes_on_the_results": {"doubts": ["From either of two starts, a single point for PBEsol's value kept under half the moments of the state that it repeats, so it may be another magnetic state's.", "From either of two starts, a single point for RPBE's value kept under half the moments of the state that it repeats, so it may be another magnetic state's.", "r²SCAN gave the host's atoms at the faces moments of up to 0.13 μB, though the crystal isn't a magnet. It tends to overstate metals' magnetism."]}, "run_times": ["r²SCAN relaxation of the crystal, in VASP (2 atoms): 210 s on 16 vCPUs (AMD EPYC).", "a search of cuts and their faces on the learned potential PET-MAD (12 atoms): 123 s on 16 vCPUs (AMD EPYC).", "r²SCAN relaxation of a slab, in VASP (12 atoms): 458 s on 16 vCPUs (AMD EPYC).", "r²SCAN trial of moments, in VASP (12 atoms): 569 s on 16 vCPUs (AMD EPYC).", "r²SCAN relaxation of a slab, from a shake, in VASP (12 atoms): 1,250 s on 16 vCPUs (AMD EPYC).", "r²SCAN single point of the closed cell, in VASP (12 atoms): 251 s on 16 vCPUs (AMD EPYC).", "r²SCAN single point of a slab, in VASP, 2 runs (12 atoms): 588 to 1,096 s each on 16 vCPUs (AMD EPYC).", "r²SCAN single point of a partly opened cut, in VASP, 11 runs (12 atoms): 291 to 1,204 s each on 16 vCPUs (AMD EPYC).", "PBEsol relaxation of the crystal, in VASP (2 atoms): 18 s on 16 vCPUs (AMD EPYC).", "PBEsol single point of the closed cell, in VASP (12 atoms): 150 s on 16 vCPUs (AMD EPYC).", "PBEsol single point of a slab, in VASP, 3 runs (12 atoms): 165 to 577 s each on 16 vCPUs (AMD EPYC, Intel Xeon).", "PBEsol single point of a partly opened cut, in VASP (12 atoms): 157 s on 16 vCPUs (Intel Xeon).", "RPBE relaxation of the crystal, in VASP (2 atoms): 32 s on 16 vCPUs (AMD EPYC).", "RPBE single point of the closed cell, in VASP (12 atoms): 117 s on 16 vCPUs (AMD EPYC).", "RPBE single point of a slab, in VASP, 3 runs (12 atoms): 143 to 600 s each on 16 vCPUs (AMD EPYC).", "RPBE single point of a partly opened cut, in VASP (12 atoms): 113 s on 16 vCPUs (AMD EPYC).", "r²SCAN+rVV10 single point of the closed cell, in VASP (12 atoms): 239 s on 16 vCPUs (AMD EPYC).", "r²SCAN+rVV10 single point of a slab, in VASP, 2 runs (12 atoms): 592 to 1,536 s each on 16 vCPUs (AMD EPYC).", "r²SCAN+rVV10 single point of a partly opened cut, in VASP (12 atoms): 273 s on 16 vCPUs (AMD EPYC).", "a search of faces in a wider cell on the learned potential PET-MAD, 7 runs (24 to 48 atoms): 223 to 2,170 s each on 16 vCPUs (AMD EPYC, Intel Xeon).", "r²SCAN relaxation of a slab, in VASP, 4 runs (24 atoms): 216 to 677 s each on 32 vCPUs (AMD EPYC).", "r²SCAN trial of moments, in VASP (24 atoms): 538 s on 32 vCPUs (Intel Xeon).", "r²SCAN single point of a slab, in VASP, 2 runs (24 atoms): 438 to 632 s each on 32 vCPUs (AMD EPYC, Intel Xeon).", "PBEsol single point of a slab, in VASP, 2 runs (24 atoms): 355 to 378 s each on 32 vCPUs (AMD EPYC).", "RPBE single point of a slab, in VASP, 2 runs (24 atoms): 260 to 422 s each on 32 vCPUs (AMD EPYC).", "r²SCAN+rVV10 single point of a slab, in VASP, 2 runs (24 atoms): 595 to 751 s each on 32 vCPUs (AMD EPYC).", "r²SCAN phonons and stiffness of the unstrained crystal, in VASP (32 atoms): 1,200 s on 32 vCPUs (AMD EPYC)."]}